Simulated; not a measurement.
{"material": "amorphous Zr₀.₈Sm₀.₂O₁.₃₈N₀.₃₅ on 4H-SiC", "family": "amorphous insulators on GaN and silicon carbide", "design": {"channel": "4H-SiC", "host": "Zr", "guest": "Sm", "share": 0.2, "nitrogen": 0.2}, "what": "one periodic stack of amorphous Zr₀.₈Sm₀.₂O₁.₃₈N₀.₃₅ and 4H-SiC(0001), with two interfaces", "formula": "Sm7Zr28C120H24N15O56Si120", "method": "Quenched from the melt with the learned potential PET-MAD, and partly relaxed in r²SCAN (our DFT code) with the channel's inner planes held. The barriers use this stack's line-up, HSE06 edges for the channel, and dielectric-dependent PBE0 edges for the vibrating glass. The channel is two mirrored halves, whose backs are capped with hydrogen and face each other across a gap.", "check_against_measurements": {"summary": "Barriers for holes were compared with 18 photoemission values from three groups, mostly of simple oxides on GaN. A change of insulator within one group's values was 0.63 eV off, against 1.03 eV for predicting no change, but among the metal oxides alone it was hardly better than predicting no change. Barriers for electrons failed the same check (1.6 eV off, no better than no change), and oxynitrides, the interface's own dipole and the other properties are unchecked.", "properties": {"barrier for holes": {"bar": "missed, with an error in a change of 0.63 eV, where 0.5 was allowed and predicting no change gives 1.03", "least_change_taken_as_resolved": "0.65 eV"}}, "failed": {"barrier for electrons": "an error in a change of 1.63 eV, against a bar of 0.50 and 1.60 for predicting no change"}}, "known_limit": "Against 12 measured cases on GaN and SiC, ten of this method's conduction edges were within about 0.8 eV, as often high as low. MgO's was about 3 eV too low, and that of an oxide of Al and Ti 1.5 eV too high. So a change in the barrier for electrons between insulators was no better than predicting none. Where our DFT code holds a lanthanide's 4f shell in the core, it uses pslibrary's PAW files with an added f projector. That projector was set by agreement with VASP, so a repeat in VASP isn't wholly independent.", "caveats": ["The learned potential treated Sm as Y. DFT has Sm with its 4f shell in the core, so the edges leave out any 4f levels.", "By our own rule, a cell is partly crystallised if its cations' strongest Bragg peak is over half a perfect crystal's. Glassy ones have 0.15 to 0.4 of it, and some lie between.", "The hybrid's gaps of these glasses can miss those of real films by about 2 eV either way. Silica's is 9.9 eV against a measured 8.9 (Afanas'ev and Stesmans, 2000), and MgO's barriers on GaN are 2.3 eV for holes and 0.1 for electrons, against a measured 1.2 and 2.8 (Supardan and colleagues, 2019)."], "quench_ps": 13.8, "partly_crystallised": false, "strongest_bragg_peak_of_the_cations": 0.418, "barriers_ev": {"electrons": -0.035, "holes": 1.085}, "r2scan_gap_at_one_k_point_ev": 1.48, "largest_force_left_ev_angstrom": 0.137, "structure_from_learned_potential": {"lattice_angstrom": [[9.228, 5.328, 0.0], [-9.228, 5.328, 0.0], [0.0, 0.0, 44.043]], "sites_fractional": [["Si", 0.9935, 0.4962, 0.623], ["Si", 0.1674, 0.831, 0.6222], ["Si", 0.0001, 0.9992, 0.6223], ["Si", 0.1596, 0.3321, 0.6225], ["Si", 0.3301, 0.664, 0.62], ["Si", 0.3289, 0.1686, 0.622], ["Si", 0.4965, 0.498, 0.6226], ["Si", 0.6671, 0.8356, 0.6256], ["Si", 0.496, 0.998, 0.6232], ["Si", 0.6615, 0.3299, 0.6233], ["Si", 0.828, 0.665, 0.6239], ["Si", 0.8323, 0.1645, 0.6226], ["C", 0.1629, 0.6633, 0.6074], ["C", 0.3317, 0.0009, 0.6083], ["C", 0.1637, 0.1669, 0.6076], ["C", 0.33, 0.4973, 0.6078], ["C", 0.4996, 0.8337, 0.609], ["C", 0.4978, 0.3324, 0.6079], ["C", 0.6625, 0.6673, 0.6089], ["C", 0.832, 0.9983, 0.6083], ["C", 0.664, 0.1639, 0.6088], ["C", 0.8271, 0.4972, 0.6083], ["C", 0.9995, 0.8315, 0.6086], ["C", 0.995, 0.3315, 0.6076], ["Si", 0.1659, 0.6658, 0.5649], ["Si", 0.333, 0.0003, 0.5653], ["Si", 0.166, 0.1666, 0.5651], ["Si", 0.3328, 0.4997, 0.565], ["Si", 0.5004, 0.8334, 0.5655], ["Si", 0.5002, 0.3335, 0.5652], ["Si", 0.6662, 0.6672, 0.5659], ["Si", 0.8329, 0.9994, 0.5656], ["Si", 0.6664, 0.1663, 0.5656], ["Si", 0.8318, 0.4993, 0.5657], ["Si", 0.9998, 0.8329, 0.5656], ["Si", 0.9988, 0.3328, 0.5652], ["C", 0.1667, 0.5, 0.5509], ["C", 0.3333, 0.8333, 0.5509], ["C", 0.1667, 1.0, 0.5509], ["C", 0.3333, 0.3333, 0.5509], ["C", 0.5, 0.6667, 0.5509], ["C", 0.5, 0.1667, 0.5509], ["C", 0.6667, 0.5, 0.5509], ["C", 0.8333, 0.8333, 0.5509], ["C", 0.6667, 1.0, 0.5509], ["C", 0.8333, 0.3333, 0.5509], ["C", 0.0, 0.6667, 0.5509], ["C", 0.0, 0.1667, 0.5509], ["Si", 0.1667, 0.5, 0.5079], ["Si", 0.3333, 0.8333, 0.5079], ["Si", 0.1667, 1.0, 0.5079], ["Si", 0.3333, 0.3333, 0.5079], ["Si", 0.5, 0.6667, 0.5079], ["Si", 0.5, 0.1667, 0.5079], ["Si", 0.6667, 0.5, 0.5079], ["Si", 0.8333, 0.8333, 0.5079], ["Si", 0.6667, 1.0, 0.5079], ["Si", 0.8333, 0.3333, 0.5079], ["Si", 0.0, 0.6667, 0.5079], ["Si", 0.0, 0.1667, 0.5079], ["C", 0.1667, 0.6667, 0.4936], ["C", 0.3333, 0.0, 0.4936], ["C", 0.1667, 0.1667, 0.4936], ["C", 0.3333, 0.5, 0.4936], ["C", 0.5, 0.8333, 0.4936], ["C", 0.5, 0.3333, 0.4936], ["C", 0.6667, 0.6667, 0.4936], ["C", 0.8333, 0.0, 0.4936], ["C", 0.6667, 0.1667, 0.4936], ["C", 0.8333, 0.5, 0.4936], ["C", 0.0, 0.8333, 0.4936], ["C", 0.0, 0.3333, 0.4936], ["Si", 0.1667, 0.6667, 0.4507], ["Si", 0.3333, 0.0, 0.4507], ["Si", 0.1667, 0.1667, 0.4507], ["Si", 0.3333, 0.5, 0.4507], ["Si", 0.5, 0.8333, 0.4507], ["Si", 0.5, 0.3333, 0.4507], ["Si", 0.6667, 0.6667, 0.4507], ["Si", 0.8333, 0.0, 0.4507], ["Si", 0.6667, 0.1667, 0.4507], ["Si", 0.8333, 0.5, 0.4507], ["Si", 0.0, 0.8333, 0.4507], ["Si", 0.0, 0.3333, 0.4507], ["C", 1.0, 0.5, 0.4365], ["C", 0.1667, 0.8333, 0.4365], ["C", 0.0, 0.0, 0.4365], ["C", 0.1667, 0.3333, 0.4365], ["C", 0.3333, 0.6667, 0.4365], ["C", 0.3333, 0.1667, 0.4365], ["C", 0.5, 0.5, 0.4365], ["C", 0.6667, 0.8333, 0.4365], ["C", 0.5, 1.0, 0.4365], ["C", 0.6667, 0.3333, 0.4365], ["C", 0.8333, 0.6667, 0.4365], ["C", 0.8333, 0.1667, 0.4365], ["Si", 1.0, 0.5, 0.3935], ["Si", 0.1667, 0.8333, 0.3935], ["Si", 0.0, 0.0, 0.3935], ["Si", 0.1667, 0.3333, 0.3935], ["Si", 0.3333, 0.6667, 0.3935], ["Si", 0.3333, 0.1667, 0.3935], ["Si", 0.5, 0.5, 0.3935], ["Si", 0.6667, 0.8333, 0.3935], ["Si", 0.5, 1.0, 0.3935], ["Si", 0.6667, 0.3333, 0.3935], ["Si", 0.8333, 0.6667, 0.3935], ["Si", 0.8333, 0.1667, 0.3935], ["C", 0.1667, 0.6667, 0.3792], ["C", 0.3333, 0.0, 0.3792], ["C", 0.1667, 0.1667, 0.3792], ["C", 0.3333, 0.5, 0.3792], ["C", 0.5, 0.8333, 0.3792], ["C", 0.5, 0.3333, 0.3792], ["C", 0.6667, 0.6667, 0.3792], ["C", 0.8333, 0.0, 0.3792], ["C", 0.6667, 0.1667, 0.3792], ["C", 0.8333, 0.5, 0.3792], ["C", 0.0, 0.8333, 0.3792], ["C", 0.0, 0.3333, 0.3792], ["H", 0.1667, 0.6667, 0.3549], ["H", 0.3333, 0.0, 0.3549], ["H", 0.1667, 0.1667, 0.3549], ["H", 0.3333, 0.5, 0.3549], ["H", 0.5, 0.8333, 0.3549], ["H", 0.5, 0.3333, 0.3549], ["H", 0.6667, 0.6667, 0.3549], ["H", 0.8333, 0.0, 0.3549], ["H", 0.6667, 0.1667, 0.3549], ["H", 0.8333, 0.5, 0.3549], ["H", 0.0, 0.8333, 0.3549], ["H", 0.0, 0.3333, 0.3549], ["Si", 0.0056, 0.5052, 0.9974], ["Si", 0.1746, 0.838, 0.0012], ["Si", 0.002, 0.0047, 0.0001], ["Si", 0.1701, 0.3362, 0.0001], ["Si", 0.3356, 0.6667, 0.0011], ["Si", 0.3384, 0.1711, 0.0009], ["Si", 0.5024, 0.4993, 0.0008], ["Si", 0.6657, 0.8351, 0.9986], ["Si", 0.502, 0.002, 0.9996], ["Si", 0.6724, 0.3361, 0.0011], ["Si", 0.8349, 0.6721, 0.9998], ["Si", 0.8359, 0.1665, 0.9989], ["C", 0.1691, 0.6679, 0.0144], ["C", 0.3377, 0.0049, 0.0147], ["C", 0.17, 0.1697, 0.0142], ["C", 0.3359, 0.5005, 0.0146], ["C", 0.5005, 0.8349, 0.0143], ["C", 0.5046, 0.3349, 0.0149], ["C", 0.6674, 0.6687, 0.014], ["C", 0.8341, 0.0007, 0.0139], ["C", 0.6702, 0.1678, 0.0138], ["C", 0.8385, 0.5047, 0.0134], ["C", 0.0045, 0.8377, 0.0137], ["C", 0.0021, 0.3362, 0.0128], ["Si", 0.1666, 0.6664, 0.0572], ["Si", 0.3341, 0.0008, 0.0574], ["Si", 0.167, 0.1671, 0.0572], ["Si", 0.3337, 0.5001, 0.0574], ["Si", 0.5002, 0.8337, 0.0571], ["Si", 0.5009, 0.3336, 0.0576], ["Si", 0.6668, 0.6672, 0.0569], ["Si", 0.8332, 0.0, 0.0569], ["Si", 0.6674, 0.1665, 0.057], ["Si", 0.8347, 0.501, 0.0568], ["Si", 0.0006, 0.8341, 0.057], ["Si", 0.0002, 0.3341, 0.0565], ["C", 0.1667, 0.5, 0.0713], ["C", 0.3333, 0.8333, 0.0713], ["C", 0.1667, 1.0, 0.0713], ["C", 0.3333, 0.3333, 0.0713], ["C", 0.5, 0.6667, 0.0713], ["C", 0.5, 0.1667, 0.0713], ["C", 0.6667, 0.5, 0.0713], ["C", 0.8333, 0.8333, 0.0713], ["C", 0.6667, 1.0, 0.0713], ["C", 0.8333, 0.3333, 0.0713], ["C", 0.0, 0.6667, 0.0713], ["C", 0.0, 0.1667, 0.0713], ["Si", 0.1667, 0.5, 0.1143], ["Si", 0.3333, 0.8333, 0.1143], ["Si", 0.1667, 1.0, 0.1143], ["Si", 0.3333, 0.3333, 0.1143], ["Si", 0.5, 0.6667, 0.1143], ["Si", 0.5, 0.1667, 0.1143], ["Si", 0.6667, 0.5, 0.1143], ["Si", 0.8333, 0.8333, 0.1143], ["Si", 0.6667, 1.0, 0.1143], ["Si", 0.8333, 0.3333, 0.1143], ["Si", 0.0, 0.6667, 0.1143], ["Si", 0.0, 0.1667, 0.1143], ["C", 0.1667, 0.6667, 0.1287], ["C", 0.3333, 0.0, 0.1287], ["C", 0.1667, 0.1667, 0.1287], ["C", 0.3333, 0.5, 0.1287], ["C", 0.5, 0.8333, 0.1287], ["C", 0.5, 0.3333, 0.1287], ["C", 0.6667, 0.6667, 0.1287], ["C", 0.8333, 0.0, 0.1287], ["C", 0.6667, 0.1667, 0.1287], ["C", 0.8333, 0.5, 0.1287], ["C", 0.0, 0.8333, 0.1287], ["C", 0.0, 0.3333, 0.1287], ["Si", 0.1667, 0.6667, 0.1715], ["Si", 0.3333, 0.0, 0.1715], ["Si", 0.1667, 0.1667, 0.1715], ["Si", 0.3333, 0.5, 0.1715], ["Si", 0.5, 0.8333, 0.1715], ["Si", 0.5, 0.3333, 0.1715], ["Si", 0.6667, 0.6667, 0.1715], ["Si", 0.8333, 0.0, 0.1715], ["Si", 0.6667, 0.1667, 0.1715], ["Si", 0.8333, 0.5, 0.1715], ["Si", 0.0, 0.8333, 0.1715], ["Si", 0.0, 0.3333, 0.1715], ["C", 1.0, 0.5, 0.1857], ["C", 0.1667, 0.8333, 0.1857], ["C", 0.0, 0.0, 0.1857], ["C", 0.1667, 0.3333, 0.1857], ["C", 0.3333, 0.6667, 0.1857], ["C", 0.3333, 0.1667, 0.1857], ["C", 0.5, 0.5, 0.1857], ["C", 0.6667, 0.8333, 0.1857], ["C", 0.5, 1.0, 0.1857], ["C", 0.6667, 0.3333, 0.1857], ["C", 0.8333, 0.6667, 0.1857], ["C", 0.8333, 0.1667, 0.1857], ["Si", 1.0, 0.5, 0.2287], ["Si", 0.1667, 0.8333, 0.2287], ["Si", 0.0, 0.0, 0.2287], ["Si", 0.1667, 0.3333, 0.2287], ["Si", 0.3333, 0.6667, 0.2287], ["Si", 0.3333, 0.1667, 0.2287], ["Si", 0.5, 0.5, 0.2287], ["Si", 0.6667, 0.8333, 0.2287], ["Si", 0.5, 1.0, 0.2287], ["Si", 0.6667, 0.3333, 0.2287], ["Si", 0.8333, 0.6667, 0.2287], ["Si", 0.8333, 0.1667, 0.2287], ["C", 0.1667, 0.6667, 0.243], ["C", 0.3333, 0.0, 0.243], ["C", 0.1667, 0.1667, 0.243], ["C", 0.3333, 0.5, 0.243], ["C", 0.5, 0.8333, 0.243], ["C", 0.5, 0.3333, 0.243], ["C", 0.6667, 0.6667, 0.243], ["C", 0.8333, 0.0, 0.243], ["C", 0.6667, 0.1667, 0.243], ["C", 0.8333, 0.5, 0.243], ["C", 0.0, 0.8333, 0.243], ["C", 0.0, 0.3333, 0.243], ["H", 0.1667, 0.6667, 0.2673], ["H", 0.3333, 0.0, 0.2673], ["H", 0.1667, 0.1667, 0.2673], ["H", 0.3333, 0.5, 0.2673], ["H", 0.5, 0.8333, 0.2673], ["H", 0.5, 0.3333, 0.2673], ["H", 0.6667, 0.6667, 0.2673], ["H", 0.8333, 0.0, 0.2673], ["H", 0.6667, 0.1667, 0.2673], ["H", 0.8333, 0.5, 0.2673], ["H", 0.0, 0.8333, 0.2673], ["H", 0.0, 0.3333, 0.2673], ["O", 0.004, 0.0076, 0.6595], ["O", 0.6026, 0.9296, 0.849], ["N", 0.1827, 0.7694, 0.9065], ["Zr", 0.8624, 0.0091, 0.6879], ["O", 0.7715, 0.2301, 0.8382], ["O", 0.8966, 0.6024, 0.8988], ["Sm", 0.8259, 0.9849, 0.9286], ["O", 0.9971, 0.478, 0.8351], ["O", 0.1736, 0.6993, 0.7872], ["Zr", 0.5509, 0.6592, 0.9321], ["Zr", 0.0739, 0.6394, 0.8698], ["Zr", 0.4587, 0.1432, 0.6893], ["O", 0.0351, 0.8283, 0.7461], ["O", 0.4905, 0.9973, 0.9628], ["Zr", 0.8201, 0.7879, 0.7629], ["O", 0.1546, 0.6593, 0.7162], ["O", 0.9727, 0.1735, 0.7901], ["O", 0.0071, 0.0237, 0.9627], ["O", 0.8432, 0.1528, 0.7242], ["Zr", 0.0154, 0.6076, 0.751], ["O", 0.6938, 0.7477, 0.8319], ["O", 0.9375, 0.0825, 0.8468], ["O", 0.0228, 0.4392, 0.8961], ["O", 0.4432, 0.1011, 0.8467], ["N", 0.2363, 0.0513, 0.7863], ["Zr", 0.1804, 0.1616, 0.933], ["Zr", 0.4356, 0.6398, 0.7559], ["O", 0.4419, 0.9801, 0.898], ["Zr", 0.9699, 0.2836, 0.8606], ["O", 0.2178, 0.4608, 0.7644], ["N", 0.0977, 0.8199, 0.8486], ["N", 0.1645, 0.3489, 0.8374], ["O", 0.1547, 0.3346, 0.6588], ["O", 0.4852, 0.4879, 0.6595], ["O", 0.3886, 0.2337, 0.7204], ["N", 0.8871, 0.6372, 0.7876], ["Zr", 0.5291, 0.3266, 0.9318], ["Zr", 0.1884, 0.4858, 0.9277], ["Zr", 0.1252, 0.148, 0.8144], ["Zr", 0.4463, 0.1631, 0.8033], ["N", 0.6568, 0.8332, 0.96], ["N", 0.169, 0.3051, 0.9032], ["N", 0.9823, 0.4961, 0.6611], ["O", 0.4809, 0.9914, 0.6605], ["O", 0.3467, 0.1861, 0.963], ["N", 0.1047, 0.1594, 0.7262], ["O", 0.8063, 0.1448, 0.8963], ["Zr", 0.2056, 0.045, 0.7382], ["O", 0.2658, 0.6677, 0.8498], ["O", 0.6152, 0.1657, 0.7183], ["Zr", 0.772, 0.9554, 0.8197], ["O", 0.6756, 0.3365, 0.9634], ["O", 0.499, 0.4857, 0.9634], ["O", 0.3563, 0.2048, 0.9033], ["Zr", 0.0286, 0.2668, 0.7513], ["O", 0.9334, 0.4042, 0.7697], ["Sm", 0.8164, 0.3183, 0.6918], ["Zr", 0.8124, 0.4306, 0.8065], ["O", 0.6106, 0.355, 0.7885], ["O", 0.6434, 0.2749, 0.9024], ["O", 0.0874, 0.9729, 0.9102], ["Zr", 0.6357, 0.0329, 0.7487], ["N", 0.6772, 0.8505, 0.6648], ["O", 0.6438, 0.3042, 0.6608], ["O", 0.8431, 0.6858, 0.9627], ["Zr", 0.0079, 0.6959, 0.9375], ["O", 0.2018, 0.1159, 0.8537], ["O", 0.8368, 0.1636, 0.9614], ["O", 0.8055, 0.8454, 0.7195], ["N", 0.3809, 0.6535, 0.9072], ["O", 0.3304, 0.1803, 0.6592], ["Zr", 0.2011, 0.5338, 0.8093], ["O", 0.4895, 0.5275, 0.8589], ["N", 0.0151, 0.5171, 0.9573], ["O", 0.7122, 0.4922, 0.8381], ["Sm", 0.7418, 0.6424, 0.8736], ["N", 0.6088, 0.6153, 0.7642], ["Zr", 0.4695, 0.7098, 0.8545], ["Sm", 0.2971, 0.3443, 0.6925], ["O", 0.5954, 0.5088, 0.9107], ["O", 0.1899, 0.8381, 0.9638], ["Sm", 0.352, 0.7889, 0.6915], ["O", 0.177, 0.3374, 0.9624], ["Zr", 0.3099, 0.3297, 0.8675], ["Zr", 0.5634, 0.5214, 0.8091], ["O", 0.31, 0.9626, 0.7114], ["O", 0.333, 0.657, 0.9634], ["Zr", 0.6163, 0.115, 0.8707], ["O", 0.8624, 0.5249, 0.7174], ["N", 0.4209, 0.6263, 0.8074], ["O", 0.8357, 0.1616, 0.6602], ["O", 0.7224, 0.9228, 0.7746], ["Sm", 0.8314, 0.3197, 0.9298], ["Zr", 0.0842, 0.824, 0.8025], ["Zr", 0.9935, 0.6635, 0.6826], ["O", 0.4853, 0.8364, 0.7351], ["Sm", 0.6461, 0.655, 0.6904], ["O", 0.6979, 0.7939, 0.8997], ["Zr", 0.2437, 0.977, 0.8798], ["Zr", 0.3661, 0.8366, 0.9325], ["N", 0.8258, 0.6675, 0.662], ["O", 0.4084, 0.5701, 0.712], ["O", 0.1772, 0.8172, 0.6591], ["O", 0.9486, 0.9208, 0.8012], ["O", 0.5592, 0.0748, 0.7846], ["O", 0.3792, 0.3167, 0.8165]]}, "structure_after_r2scan": {"lattice_angstrom": [[9.228, 5.328, 0.0], [-9.228, 5.328, 0.0], [0.0, 0.0, 44.043]], "sites_fractional": [["Si", 0.9923, 0.4942, 0.6229], ["Si", 0.1681, 0.833, 0.6214], ["Si", 0.9991, 0.9985, 0.6225], ["Si", 0.1576, 0.33, 0.6222], ["Si", 0.3293, 0.6622, 0.6132], ["Si", 0.3287, 0.1681, 0.6219], ["Si", 0.4987, 0.4974, 0.6227], ["Si", 0.6663, 0.8309, 0.6261], ["Si", 0.4949, 0.9978, 0.6229], ["Si", 0.6607, 0.3284, 0.6234], ["Si", 0.8298, 0.6649, 0.6231], ["Si", 0.8309, 0.163, 0.6227], ["C", 0.1624, 0.6627, 0.6072], ["C", 0.3319, 0.0011, 0.608], ["C", 0.1631, 0.1661, 0.6078], ["C", 0.3302, 0.4956, 0.6078], ["C", 0.4985, 0.8316, 0.6094], ["C", 0.4976, 0.3318, 0.608], ["C", 0.6629, 0.6658, 0.6087], ["C", 0.8302, 0.9964, 0.6087], ["C", 0.6633, 0.1627, 0.6088], ["C", 0.8271, 0.4959, 0.6083], ["C", 0.0001, 0.8322, 0.6082], ["C", 0.9942, 0.3303, 0.6076], ["Si", 0.1649, 0.6655, 0.5641], ["Si", 0.3331, 0.001, 0.5652], ["Si", 0.1655, 0.1661, 0.5652], ["Si", 0.3329, 0.4985, 0.5643], ["Si", 0.501, 0.8337, 0.5648], ["Si", 0.5006, 0.3335, 0.5654], ["Si", 0.6667, 0.6669, 0.5659], ["Si", 0.8329, 0.9989, 0.5658], ["Si", 0.6662, 0.1665, 0.5657], ["Si", 0.8313, 0.4984, 0.5657], ["Si", 0.0001, 0.8336, 0.5655], ["Si", 0.998, 0.332, 0.5652], ["C", 0.1667, 0.5, 0.5509], ["C", 0.3333, 0.8333, 0.5509], ["C", 0.1667, 1.0, 0.5509], ["C", 0.3333, 0.3333, 0.5509], ["C", 0.5, 0.6667, 0.5509], ["C", 0.5, 0.1667, 0.5509], ["C", 0.6667, 0.5, 0.5509], ["C", 0.8333, 0.8333, 0.5509], ["C", 0.6667, 1.0, 0.5509], ["C", 0.8333, 0.3333, 0.5509], ["C", 0.0, 0.6667, 0.5509], ["C", 0.0, 0.1667, 0.5509], ["Si", 0.1667, 0.5, 0.5079], ["Si", 0.3333, 0.8333, 0.5079], ["Si", 0.1667, 1.0, 0.5079], ["Si", 0.3333, 0.3333, 0.5079], ["Si", 0.5, 0.6667, 0.5079], ["Si", 0.5, 0.1667, 0.5079], ["Si", 0.6667, 0.5, 0.5079], ["Si", 0.8333, 0.8333, 0.5079], ["Si", 0.6667, 1.0, 0.5079], ["Si", 0.8333, 0.3333, 0.5079], ["Si", 0.0, 0.6667, 0.5079], ["Si", 0.0, 0.1667, 0.5079], ["C", 0.1667, 0.6667, 0.4936], ["C", 0.3333, 0.0, 0.4936], ["C", 0.1667, 0.1667, 0.4936], ["C", 0.3333, 0.5, 0.4936], ["C", 0.5, 0.8333, 0.4936], ["C", 0.5, 0.3333, 0.4936], ["C", 0.6667, 0.6667, 0.4936], ["C", 0.8333, 0.0, 0.4936], ["C", 0.6667, 0.1667, 0.4936], ["C", 0.8333, 0.5, 0.4936], ["C", 0.0, 0.8333, 0.4936], ["C", 0.0, 0.3333, 0.4936], ["Si", 0.1667, 0.6667, 0.4507], ["Si", 0.3333, 0.0, 0.4507], ["Si", 0.1667, 0.1667, 0.4507], ["Si", 0.3333, 0.5, 0.4507], ["Si", 0.5, 0.8333, 0.4507], ["Si", 0.5, 0.3333, 0.4507], ["Si", 0.6667, 0.6667, 0.4507], ["Si", 0.8333, 0.0, 0.4507], ["Si", 0.6667, 0.1667, 0.4507], ["Si", 0.8333, 0.5, 0.4507], ["Si", 0.0, 0.8333, 0.4507], ["Si", 0.0, 0.3333, 0.4507], ["C", 1.0, 0.5, 0.4365], ["C", 0.1667, 0.8333, 0.4365], ["C", 0.0, 0.0, 0.4365], ["C", 0.1667, 0.3333, 0.4365], ["C", 0.3333, 0.6667, 0.4365], ["C", 0.3333, 0.1667, 0.4365], ["C", 0.5, 0.5, 0.4365], ["C", 0.6667, 0.8333, 0.4365], ["C", 0.5, 1.0, 0.4365], ["C", 0.6667, 0.3333, 0.4365], ["C", 0.8333, 0.6667, 0.4365], ["C", 0.8333, 0.1667, 0.4365], ["Si", 1.0, 0.5, 0.3935], ["Si", 0.1667, 0.8333, 0.3935], ["Si", 0.0, 0.0, 0.3935], ["Si", 0.1667, 0.3333, 0.3935], ["Si", 0.3333, 0.6667, 0.3935], ["Si", 0.3333, 0.1667, 0.3935], ["Si", 0.5, 0.5, 0.3935], ["Si", 0.6667, 0.8333, 0.3935], ["Si", 0.5, 1.0, 0.3935], ["Si", 0.6667, 0.3333, 0.3935], ["Si", 0.8333, 0.6667, 0.3935], ["Si", 0.8333, 0.1667, 0.3935], ["C", 0.1667, 0.6667, 0.3792], ["C", 0.3333, 0.0, 0.3792], ["C", 0.1667, 0.1667, 0.3792], ["C", 0.3333, 0.5, 0.3792], ["C", 0.5, 0.8333, 0.3792], ["C", 0.5, 0.3333, 0.3792], ["C", 0.6667, 0.6667, 0.3792], ["C", 0.8333, 0.0, 0.3792], ["C", 0.6667, 0.1667, 0.3792], ["C", 0.8333, 0.5, 0.3792], ["C", 0.0, 0.8333, 0.3792], ["C", 0.0, 0.3333, 0.3792], ["H", 0.1667, 0.6667, 0.3549], ["H", 0.3333, 0.0, 0.3549], ["H", 0.1667, 0.1667, 0.3549], ["H", 0.3333, 0.5, 0.3549], ["H", 0.5, 0.8333, 0.3549], ["H", 0.5, 0.3333, 0.3549], ["H", 0.6667, 0.6667, 0.3549], ["H", 0.8333, 0.0, 0.3549], ["H", 0.6667, 0.1667, 0.3549], ["H", 0.8333, 0.5, 0.3549], ["H", 0.0, 0.8333, 0.3549], ["H", 0.0, 0.3333, 0.3549], ["Si", 0.0067, 0.5052, 0.9976], ["Si", 0.1749, 0.8376, 0.0014], ["Si", 0.0019, 0.0035, 0.0005], ["Si", 0.1696, 0.3348, 0.0004], ["Si", 0.3363, 0.6665, 0.0011], ["Si", 0.3377, 0.1702, 0.0012], ["Si", 0.5016, 0.4985, 0.0009], ["Si", 0.6663, 0.8346, 0.9982], ["Si", 0.502, 0.0018, 0.9996], ["Si", 0.6712, 0.3355, 0.0012], ["Si", 0.8347, 0.6707, 0.9998], ["Si", 0.8359, 0.1661, 0.9988], ["C", 0.1702, 0.6681, 0.0145], ["C", 0.3377, 0.0045, 0.0148], ["C", 0.1698, 0.1688, 0.0145], ["C", 0.3357, 0.5, 0.0147], ["C", 0.5014, 0.835, 0.0142], ["C", 0.504, 0.3345, 0.015], ["C", 0.6674, 0.668, 0.0139], ["C", 0.8341, 0.0002, 0.0139], ["C", 0.6701, 0.1676, 0.0137], ["C", 0.8382, 0.5038, 0.0134], ["C", 0.0043, 0.8365, 0.0138], ["C", 0.0021, 0.3355, 0.013], ["Si", 0.1668, 0.6663, 0.0572], ["Si", 0.3341, 0.0008, 0.0574], ["Si", 0.167, 0.1669, 0.0573], ["Si", 0.3336, 0.5, 0.0574], ["Si", 0.5004, 0.8337, 0.0569], ["Si", 0.5007, 0.3334, 0.0576], ["Si", 0.6667, 0.6671, 0.0569], ["Si", 0.8329, 0.9998, 0.0568], ["Si", 0.6673, 0.1664, 0.0568], ["Si", 0.8346, 0.5007, 0.0567], ["Si", 0.0006, 0.8338, 0.057], ["Si", 1.0, 0.3339, 0.0565], ["C", 0.1667, 0.5, 0.0713], ["C", 0.3333, 0.8333, 0.0713], ["C", 0.1667, 1.0, 0.0713], ["C", 0.3333, 0.3333, 0.0713], ["C", 0.5, 0.6667, 0.0713], ["C", 0.5, 0.1667, 0.0713], ["C", 0.6667, 0.5, 0.0713], ["C", 0.8333, 0.8333, 0.0713], ["C", 0.6667, 1.0, 0.0713], ["C", 0.8333, 0.3333, 0.0713], ["C", 0.0, 0.6667, 0.0713], ["C", 0.0, 0.1667, 0.0713], ["Si", 0.1667, 0.5, 0.1143], ["Si", 0.3333, 0.8333, 0.1143], ["Si", 0.1667, 1.0, 0.1143], ["Si", 0.3333, 0.3333, 0.1143], ["Si", 0.5, 0.6667, 0.1143], ["Si", 0.5, 0.1667, 0.1143], ["Si", 0.6667, 0.5, 0.1143], ["Si", 0.8333, 0.8333, 0.1143], ["Si", 0.6667, 1.0, 0.1143], ["Si", 0.8333, 0.3333, 0.1143], ["Si", 0.0, 0.6667, 0.1143], ["Si", 0.0, 0.1667, 0.1143], ["C", 0.1667, 0.6667, 0.1287], ["C", 0.3333, 0.0, 0.1287], ["C", 0.1667, 0.1667, 0.1287], ["C", 0.3333, 0.5, 0.1287], ["C", 0.5, 0.8333, 0.1287], ["C", 0.5, 0.3333, 0.1287], ["C", 0.6667, 0.6667, 0.1287], ["C", 0.8333, 0.0, 0.1287], ["C", 0.6667, 0.1667, 0.1287], ["C", 0.8333, 0.5, 0.1287], ["C", 0.0, 0.8333, 0.1287], ["C", 0.0, 0.3333, 0.1287], ["Si", 0.1667, 0.6667, 0.1715], ["Si", 0.3333, 0.0, 0.1715], ["Si", 0.1667, 0.1667, 0.1715], ["Si", 0.3333, 0.5, 0.1715], ["Si", 0.5, 0.8333, 0.1715], ["Si", 0.5, 0.3333, 0.1715], ["Si", 0.6667, 0.6667, 0.1715], ["Si", 0.8333, 0.0, 0.1715], ["Si", 0.6667, 0.1667, 0.1715], ["Si", 0.8333, 0.5, 0.1715], ["Si", 0.0, 0.8333, 0.1715], ["Si", 0.0, 0.3333, 0.1715], ["C", 1.0, 0.5, 0.1857], ["C", 0.1667, 0.8333, 0.1857], ["C", 0.0, 0.0, 0.1857], ["C", 0.1667, 0.3333, 0.1857], ["C", 0.3333, 0.6667, 0.1857], ["C", 0.3333, 0.1667, 0.1857], ["C", 0.5, 0.5, 0.1857], ["C", 0.6667, 0.8333, 0.1857], ["C", 0.5, 1.0, 0.1857], ["C", 0.6667, 0.3333, 0.1857], ["C", 0.8333, 0.6667, 0.1857], ["C", 0.8333, 0.1667, 0.1857], ["Si", 1.0, 0.5, 0.2287], ["Si", 0.1667, 0.8333, 0.2287], ["Si", 0.0, 0.0, 0.2287], ["Si", 0.1667, 0.3333, 0.2287], ["Si", 0.3333, 0.6667, 0.2287], ["Si", 0.3333, 0.1667, 0.2287], ["Si", 0.5, 0.5, 0.2287], ["Si", 0.6667, 0.8333, 0.2287], ["Si", 0.5, 1.0, 0.2287], ["Si", 0.6667, 0.3333, 0.2287], ["Si", 0.8333, 0.6667, 0.2287], ["Si", 0.8333, 0.1667, 0.2287], ["C", 0.1667, 0.6667, 0.243], ["C", 0.3333, 0.0, 0.243], ["C", 0.1667, 0.1667, 0.243], ["C", 0.3333, 0.5, 0.243], ["C", 0.5, 0.8333, 0.243], ["C", 0.5, 0.3333, 0.243], ["C", 0.6667, 0.6667, 0.243], ["C", 0.8333, 0.0, 0.243], ["C", 0.6667, 0.1667, 0.243], ["C", 0.8333, 0.5, 0.243], ["C", 0.0, 0.8333, 0.243], ["C", 0.0, 0.3333, 0.243], ["H", 0.1667, 0.6667, 0.2673], ["H", 0.3333, 0.0, 0.2673], ["H", 0.1667, 0.1667, 0.2673], ["H", 0.3333, 0.5, 0.2673], ["H", 0.5, 0.8333, 0.2673], ["H", 0.5, 0.3333, 0.2673], ["H", 0.6667, 0.6667, 0.2673], ["H", 0.8333, 0.0, 0.2673], ["H", 0.6667, 0.1667, 0.2673], ["H", 0.8333, 0.5, 0.2673], ["H", 0.0, 0.8333, 0.2673], ["H", 0.0, 0.3333, 0.2673], ["O", 0.9996, 0.0054, 0.6598], ["O", 0.6044, 0.9305, 0.8483], ["N", 0.1838, 0.7758, 0.9067], ["Zr", 0.8501, 0.9985, 0.6872], ["O", 0.7694, 0.2347, 0.838], ["O", 0.8994, 0.5884, 0.9004], ["Sm", 0.8295, 0.9838, 0.9264], ["O", 0.9994, 0.479, 0.8345], ["O", 0.169, 0.6947, 0.7872], ["Zr", 0.5471, 0.6557, 0.9324], ["Zr", 0.0828, 0.6374, 0.8705], ["Zr", 0.4538, 0.134, 0.6889], ["O", 0.037, 0.8287, 0.7476], ["O", 0.4916, 0.9979, 0.9627], ["Zr", 0.8213, 0.7872, 0.7638], ["O", 0.1468, 0.6511, 0.7162], ["O", 0.9656, 0.171, 0.7915], ["O", 0.0073, 0.0197, 0.9633], ["O", 0.8442, 0.146, 0.7245], ["Zr", 0.0093, 0.6082, 0.751], ["O", 0.6959, 0.7461, 0.8311], ["O", 0.9364, 0.0825, 0.8473], ["O", 0.031, 0.4397, 0.8953], ["O", 0.4357, 0.095, 0.8471], ["N", 0.2378, 0.0484, 0.7869], ["Zr", 0.177, 0.1568, 0.9339], ["Zr", 0.4393, 0.6426, 0.7574], ["O", 0.445, 0.9748, 0.8981], ["Zr", 0.9676, 0.283, 0.8596], ["O", 0.2157, 0.4601, 0.7653], ["N", 0.0905, 0.8128, 0.8496], ["N", 0.1658, 0.3487, 0.8376], ["O", 0.1542, 0.3373, 0.6584], ["O", 0.4874, 0.4899, 0.6595], ["O", 0.3932, 0.2299, 0.7206], ["N", 0.8847, 0.6355, 0.7882], ["Zr", 0.5248, 0.3237, 0.9321], ["Zr", 0.1883, 0.4815, 0.9284], ["Zr", 0.1253, 0.1467, 0.8144], ["Zr", 0.4467, 0.1626, 0.804], ["N", 0.6576, 0.8306, 0.9595], ["N", 0.1673, 0.3006, 0.9037], ["N", 0.9886, 0.5015, 0.6611], ["O", 0.481, 0.9866, 0.6601], ["O", 0.3447, 0.1835, 0.9633], ["N", 0.1114, 0.1637, 0.7293], ["O", 0.8044, 0.1472, 0.8948], ["Zr", 0.2084, 0.044, 0.7392], ["O", 0.2734, 0.6719, 0.8498], ["O", 0.6097, 0.1523, 0.7177], ["Zr", 0.7731, 0.9554, 0.8198], ["O", 0.6712, 0.3363, 0.9636], ["O", 0.4963, 0.4841, 0.9635], ["O", 0.3494, 0.1964, 0.9038], ["Zr", 0.0262, 0.2662, 0.7528], ["O", 0.9178, 0.3974, 0.7663], ["Sm", 0.8195, 0.3223, 0.6936], ["Zr", 0.8077, 0.4241, 0.8063], ["O", 0.6085, 0.3553, 0.7877], ["O", 0.6339, 0.2708, 0.9019], ["O", 0.0738, 0.9693, 0.9097], ["Zr", 0.6401, 0.0348, 0.7501], ["N", 0.6692, 0.8385, 0.6655], ["O", 0.6426, 0.3038, 0.6611], ["O", 0.8425, 0.683, 0.9626], ["Zr", 0.0096, 0.6967, 0.9381], ["O", 0.1967, 0.1138, 0.8539], ["O", 0.8369, 0.1629, 0.9614], ["O", 0.8116, 0.8456, 0.7201], ["N", 0.3763, 0.648, 0.9071], ["O", 0.3292, 0.1768, 0.6591], ["Zr", 0.2068, 0.5368, 0.8102], ["O", 0.4905, 0.5252, 0.8585], ["N", 0.0205, 0.5205, 0.9577], ["O", 0.7051, 0.4823, 0.8378], ["Sm", 0.7524, 0.6436, 0.8733], ["N", 0.6093, 0.6112, 0.763], ["Zr", 0.4774, 0.7113, 0.8565], ["Sm", 0.2944, 0.345, 0.6941], ["O", 0.593, 0.5071, 0.9109], ["O", 0.1913, 0.8387, 0.9641], ["Sm", 0.3609, 0.779, 0.6931], ["O", 0.1758, 0.3334, 0.9628], ["Zr", 0.3081, 0.3276, 0.8679], ["Zr", 0.5622, 0.518, 0.809], ["O", 0.3037, 0.9552, 0.7111], ["O", 0.3368, 0.6565, 0.9634], ["Zr", 0.6127, 0.1126, 0.8704], ["O", 0.8541, 0.5455, 0.7168], ["N", 0.4255, 0.6275, 0.8074], ["O", 0.8319, 0.1593, 0.6603], ["O", 0.7215, 0.9174, 0.7748], ["Sm", 0.8313, 0.3244, 0.9291], ["Zr", 0.0838, 0.8206, 0.8033], ["Zr", 0.0009, 0.6714, 0.682], ["O", 0.4822, 0.8395, 0.738], ["Sm", 0.6565, 0.6351, 0.6942], ["O", 0.6785, 0.7876, 0.8973], ["Zr", 0.2384, 0.9748, 0.8801], ["Zr", 0.3667, 0.8368, 0.933], ["N", 0.8337, 0.6716, 0.6611], ["O", 0.4058, 0.5829, 0.7119], ["O", 0.1805, 0.8186, 0.6581], ["O", 0.9516, 0.9214, 0.8018], ["O", 0.5693, 0.0822, 0.786], ["O", 0.3781, 0.3136, 0.8166]]}, "definitions": "The barrier for holes is the channel's valence edge less the insulator's, and that for electrons is the insulator's conduction edge less the channel's. By our own rule, the glass's valence edge passes over one filled level for every 20 anions, which in oxides usually puts it 0.2 to 0.7 eV under the highest, and with nitrogen can put it further. Its conduction edge passes over up to as many empty levels that are spread over fewer than ten atoms.", "run_times": ["r²SCAN and HSE06 on the channel's crystal in our DFT code (8 atoms): 8 s on 16 vCPUs (Intel Xeon).", "melt, quench and vibrations of the glass with PET-MAD, 6 runs (101 atoms): 1,404 to 2,249 s each on 4 vCPUs (AMD EPYC, Intel Xeon).", "r²SCAN relaxation of the glass in our DFT code, 6 runs (101 atoms): 191 to 884 s each on 16 vCPUs (AMD EPYC, Intel Xeon).", "levels of the glass in our DFT code, once with HSE06 and twice with dielectric-dependent PBE0, 6 runs (101 atoms): 217 to 870 s each on 16 vCPUs (AMD EPYC, Intel Xeon).", "melt and quench of the insulator on the channel with PET-MAD, 10 runs (274 atoms): 856 to 3,423 s each on 16 vCPUs (AMD EPYC, Intel Xeon).", "r²SCAN relaxation of the stack in our DFT code, 10 runs (370 atoms): 209 to 352 s each on 16 vCPUs (AMD EPYC)."]}